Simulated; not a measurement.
{"formula": "Sn2P2S6", "space_group": "Pc", "property": "an insulator's gap by self-consistent GW, the same whatever the starting functional", "method": {"name": "QSGW, starting from the crystal as relaxed in r²SCAN", "program": "VASP 6.6.1; our DFT code", "as_run": ["QSGW, by VASP on top of our DFT code's G₀W₀, on the structure that r²SCAN relaxed in our DFT code, without spin–orbit coupling or phonons. Starting from HSE06, the levels and orbitals are iterated in both G and the screening."], "by_quantity": ["band gap, least direct gap: QSGW"], "in_general": "Quasiparticle self-consistent GW iterates the levels and orbitals until they reproduce themselves, so it doesn't depend on the starting functional. Its screening lacks the attraction between electrons and holes and is too weak, so its gaps were 0.55 eV wider than measured ones on average over 154 crystals (Großmann and colleagues, 2025). Spin–orbit coupling and phonons, which both narrow gaps, are left out. Our DFT code calculates the first step and VASP the further cycles. Our own scripts extrapolate the first step in plane waves and k-points, add the cycles' change, corrected for their coarse mesh, and interpolate onto denser bands."}, "notes": ["QSGW, by VASP on top of our DFT code's G₀W₀, on the structure that r²SCAN relaxed in our DFT code, without spin–orbit coupling or phonons. Starting from HSE06, the levels and orbitals are iterated in both G and the screening."], "structure": {"cell": {"a": 6.601, "b": 7.577, "c": 11.885, "beta": 123.88}, "sites": [["Sn", "2a", 0, 0.1042, 0], ["Sn", "2a", 0.4599, 0.3623, 0.5175], ["P", "2a", 0.08, 0.3628, 0.6414], ["P", "2a", 0.3289, 0.1435, 0.7708], ["S", "2a", 0.101, 0.0527, 0.2494], ["S", "2a", 0.3121, 0.4507, 0.1524], ["S", "2a", 0.4889, 0.0681, 0.6723], ["S", "2a", 0.5569, 0.2309, 0.9612], ["S", "2a", 0.8575, 0.2513, 0.4562], ["S", "2a", 0.905, 0.4525, 0.726]], "relaxed_in": "r²SCAN", "starting_structure": "a measured one from the Crystallography Open Database"}, "values": {"band_gap_by_QSGW_in_eV": 3.65, "least_direct_gap_by_QSGW_in_eV": 3.75}, "notes_on_the_results": {"notes": ["Band gap by QSGW: 3.65 eV, indirect, from a point near k = (0.07, 0.3, −0.07) to a point near k = (0.5, 0.25, −1). The least direct gap is 3.75 eV, at the zone-boundary point k = (0.5, 0, −1). Here k is in the reciprocal axes of the conventional cell.", "Between the two edge states HSE06 gives a gap of 2.82 eV, one step of GW from it gives 3.42 and QSGW gives 3.65.", "Spin–orbit coupling narrows r²SCAN's gap by 0.04 eV, which isn't included."], "on_the_method": {"caveats": ["The numerical error is about ±0.12 eV, its largest part from interpolating between the mesh's k-points."], "uncertainty_of_the_calculation": {"band gap": "0.12 eV"}}}, "run_times": {"this_calculation": ["Our DFT code, G₀W₀@HSE06 quasiparticle energies with their ground state (20 atoms, 8 k-points, 1,195 bands, 100 eV screening cutoff): 3.3 min on 16 vCPUs (Intel Xeon).", "Our DFT code, G₀W₀@HSE06 quasiparticle energies with their ground state (20 atoms, 16 k-points, 1,195 bands, 100 eV screening cutoff): 2.7 min on 60 vCPUs (Intel Xeon).", "Our DFT code, G₀W₀@r²SCAN quasiparticle energies with their ground state, 2 runs (20 atoms, 2 k-points): 28 s (1,195 bands, 100 eV screening cutoff) and 47 s (1,296 bands, 105 eV screening cutoff) on 4 vCPUs (Intel Xeon).", "Our DFT code, G₀W₀@r²SCAN quasiparticle energies with their ground state (20 atoms, 2 k-points, 2,465 bands, 165 eV screening cutoff): 46 s on 16 vCPUs (AMD EPYC).", "Our DFT code, G₀W₀@r²SCAN quasiparticle energies with their ground state (20 atoms, 2 k-points, 4,788 bands, 260 eV screening cutoff): 1.8 min on 60 vCPUs (Intel Xeon).", "Our DFT code, r²SCAN single point with band energies, 2 runs (20 atoms, 24 k-points): 16 s (bands at 4 k-points) and 17 s (bands at 2 k-points) on 4 vCPUs (Intel Xeon).", "Our DFT code, r²SCAN+SOC single point with band energies (20 atoms, 24 k-points, with a search for the band edges over many further k-points): 25 s on 16 vCPUs (AMD EPYC)."]}}